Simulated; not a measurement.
{"formula": "AgZn3Al", "space_group": "Cm", "property": "optical response and colour of a metal", "method": {"name": "r²SCAN", "program": "dft", "known_error": "In our tests on 21 metals, its reflectance near 633 nm missed the measured one by 4 percentage points in the median, but by 19 to 28 in copper, TiN and AuAl₂, and in an earlier test by 38 in VN."}, "notes": ["The spectrum is that of independent particles, without local fields or spin–orbit coupling. The free electrons' damping isn't calculated, but taken as 0.1 eV. The transitions between bands are smeared by 0.1 eV, and their lifetimes, which would smooth peaks and dips, are left out.", "A reflectance is a flat surface's at normal incidence, and the colour is that of its mirror reflection in daylight. They and ε are means over polarisations. The film is free-standing and has that mean ε, and the sunlight is AM1.5G. The sphere is far smaller than the wavelength, and a value for a range is a mean over photon energy. The dip is the lowest clear local minimum from 390 to 750 nm, and its place is only rough.", "r²SCAN puts the filled d bands of Ag too high, so any transitions from them begin too low, in a true metal by some tenths of an eV.", "The lowest plasmon is taken as the first energy at which ε₁ rises through zero with an ε₂ under 2, or under 5 if that zero is sharp. The strongest peak of energy loss can lie far higher. Over 8 eV ε₁ often grazes zero, so the plasmon can be many eV wide, and another zero could have counted. Its energy hasn't been tested against measurement."], "values": {"unscreened_plasma_energy_of_free_electrons_eV": 7.98, "least_unscreened_plasma_energy_over_polarisations_eV": 6.87, "polarisation_of_plasmon_and_onset": "in the direction in which the crystal conducts best", "lowest_plasmon_eV": 12.13, "interband_onset_eV": null, "reflectance_percent": {"450 nm": 75, "550 nm": 80, "633 nm": 81, "650 nm": 81}, "permittivity_at_633_nm": {"ε1": -27, "ε2": 22}, "dip_in_reflectance": {"wavelength_nm": 410, "reflectance_percent": 74}, "interband_ε2": {"0.5 eV": 144, "0.75 eV": 98, "1 eV": 71, "1.25 eV": 46, "1.5 eV": 31, "2 eV": 21, "3 eV": 13, "5 eV": 2.2}, "plasmonic_quality_−ε1/ε2_at_633_nm": 1.2, "colour_CIELAB": {"L*": 92, "a*": -1, "b*": 4, "C*": 4}, "sunlight_absorbed_by_an_opaque_piece_percent": 18, "daylight_through_a_10_nm_film_percent": 16, "width_of_hyperbolic_range_eV": 0.0, "absorption_of_a_small_sphere_in_water_um2_per_um3": {"400 to 700 nm": 8.3, "700 to 1350 nm": 1.6}, "mean_interband_ε2_from_800_to_2500_nm": 73}, "structure": {"cell": {"a": 13.956, "b": 2.926, "c": 3.844, "beta": 105.03}, "sites": [["Ag", "2a", 0, 0, 0], ["Zn", "2a", 0.201, 0, 0.2031], ["Zn", "2a", 0.3971, 0, 0.3977], ["Zn", "2a", 0.6033, 0, 0.6025], ["Al", "2a", 0.7986, 0, 0.7996]], "relaxed_in": "r²SCAN", "starting_structure": "a calculated one from the Alexandria database"}, "ground_state": {"method": "r²SCAN", "program": "dft", "energy_above_hull_meV_per_atom": 40, "magnetic_order": "none"}, "notes_on_the_results": {"notes": ["The free electrons' plasma energy is 7.98 eV (8.6 nearly perpendicular to the ab plane, 8.3 along b and 6.9 at 4° from a). The plasmon is given for light polarised in the direction in which the crystal conducts best. With the transitions between bands, the lowest plasmon lies at 12.13 eV, where that polarisation's ε₁ rises through zero and ε₂, with the free electrons' part, is 0.97.", "Up to 8 eV, the mean ε₂ of the transitions between bands has a local peak of 145 at 0.5 eV. For light polarised in the direction in which the crystal conducts best, the ε₂ of the transitions between bands is already over 1 at 0.3 eV, the lowest energy that is looked at, so no onset is given. A clear window, in which it stays under 1 just above the plasmon, is looked for only where the plasmon lies under 5 eV.", "At 633 nm, by axis, ε is −35 + 14i along b, −28 + 19i nearly perpendicular to the ab plane and −17 + 33i at 7° from a. Depending on the polarisation, the reflectance runs from 72 to 89%, a contrast of 17 points.", "The absorption of a small sphere of it in water has no strong, clear peak between 0.5 and 5 eV, but rises to 124 μm² per μm³ by 5 eV. The sphere's plasmon needs ε₁ near −3.5 and a small ε₂.", "The remaining notes are on the crystal's structure and ground state.", "The crystal's relaxation began in space group P1 with 5 atoms in the primitive cell, and ended within 0.03 Å of the higher symmetry of space group Cm."]}, "run_times": {"this_property": ["r²SCAN single point with independent-particle optics (5 atoms, 900 k-points, 450-point k-mesh for the optics, 54 bands, k·p interpolation between the k-points): 98 s on 4 vCPUs (AMD EPYC)."]}}